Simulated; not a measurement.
{"formula": "Sc6As2Se3S", "space_group": "C2/m", "property": "Bader charges", "method": {"name": "r²SCAN, with Bader's analysis of the density", "program": "our DFT code", "known_error": "In our tests on over 100 crystals, our DFT code's and VASP's mean charges of an element differed by 0.01 e in the median, and by about 0.3 e at most, in perchlorates, where our DFT code's match a calculation with all the electrons."}, "notes": ["A Bader charge is not an oxidation state: in a salt it's usually smaller, and in an alloy it also counts how the atoms share the space.", "Our own script averages the atoms' charges, and gives any maximum of the density on a bond between two like atoms of a non-metal or metalloid to those atoms.", "Electrons between the atoms, as in an electride, count as an atom's unless the density has a maximum there."], "structure": {"cell": {"a": 16.792, "b": 3.827, "c": 7.701, "beta": 103.83}, "sites": [["Sc", "4i", 0.1587, 0, 0.5875], ["Sc", "4i", 0.1687, 0, 0.0744], ["Sc", "4i", 0.497, 0, 0.2685], ["As", "4i", 0.3334, 0, 0.1681], ["Se", "2a", 0, 0, 0], ["Se", "4i", 0.3329, 0, 0.6659], ["S", "2c", 0, 0, 0.5]], "relaxed_in": "r²SCAN", "starting_structure": "a calculated one from the Alexandria database"}, "values": {"mean_charges_e": {"Sc": 1.63, "As": -1.85, "Se": -1.46, "S": -1.71}, "mean_basin_volumes_Å3": {"Sc": 11.2, "As": 29.3, "Se": 29.5, "S": 25.6}}, "ground_state": {"method": "r²SCAN", "program": "our DFT code", "energy_above_hull_meV_per_atom": 21, "magnetic_order": "none"}, "run_times": {"this_property": ["Our DFT code, r²SCAN single point with Bader charges (12 atoms, 450 k-points): 24 s on 16 vCPUs (AMD EPYC)."]}}